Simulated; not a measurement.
{"formula": "FePt12Cu3", "space_group": "P4/mmm", "property": "Bader charges", "method": {"name": "r²SCAN, with Bader's analysis of the density", "program": "our DFT code", "known_error": "In our tests on over 100 crystals, our DFT code's and VASP's mean charges of an element differed by 0.01 e in the median, and by about 0.3 e at most, in perchlorates, where our DFT code's match a calculation with all the electrons."}, "notes": ["Sites are numbered by element in the order of the structure's list, and are given only where an element's atoms differ by 0.05 e or more.", "A Bader charge is not an oxidation state: in a salt it's usually smaller, and in an alloy it also counts how the atoms share the space.", "Our own script averages the atoms' charges, and gives any maximum of the density on a bond between two like atoms of a non-metal or metalloid to those atoms.", "Electrons between the atoms, as in an electride, count as an atom's unless the density has a maximum there.", "The values leave out spin–orbit coupling.", "The remaining notes are on the crystal's structure and ground state.", "r²SCAN puts the magnetic metals Cr, Fe and Co too low in energy beside many of their compounds, so one that has been made can seem unstable, most of all where that element is among its competing phases.", "r²SCAN can give a metal moments that are too large, or that the real one lacks, and can choose the wrong order."], "caution": "The crystal's structure or ground state is in some doubt; see the notes after the results.", "values": {"mean_charges_e": {"Fe": 1.07, "Pt": -0.21, "Cu": 0.5}, "charges_of_unlike_sites_e": {"Pt1": -0.32, "Pt2": -0.17, "Pt3": -0.18, "Pt4": -0.26, "Pt5": -0.17}, "mean_basin_volumes_Å3": {"Fe": 9.3, "Pt": 16.1, "Cu": 9.9}}, "structure": {"cell": {"a": 3.873, "c": 15.444}, "sites": [["Fe", "1a", 0, 0, 0], ["Pt", "1c", 0.5, 0.5, 0], ["Pt", "1d", 0.5, 0.5, 0.5], ["Pt", "2h", 0.5, 0.5, 0.2503], ["Pt", "4i", 0, 0.5, 0.1245], ["Pt", "4i", 0, 0.5, 0.3753], ["Cu", "1b", 0, 0, 0.5], ["Cu", "2g", 0, 0, 0.251]], "relaxed_in": "r²SCAN", "starting_structure": "a calculated one from the Alexandria database"}, "ground_state": {"method": "r²SCAN", "program": "our DFT code", "energy_above_hull_meV_per_atom": 5, "magnetic_order": "ferromagnetic", "kind_of_order_is_decided_in_this_method": false}, "notes_on_the_results": {"notes": ["The remaining notes are on the crystal's structure and ground state.", "The magnetic order is undecided, since the lowest states are too close to rank with confidence."]}, "run_times": {"this_property": ["Our DFT code, r²SCAN single point with Bader charges (16 atoms, 1,152 k-points, spin-polarised): 2.1 min on 16 vCPUs (AMD EPYC)."]}}